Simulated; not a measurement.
{"formula": "BaSrPt2Sn4", "space_group": "Amm2", "property": "electric field gradients and quadrupole couplings", "method": {"name": "r²SCAN", "program": "dft", "known_error": "These runs use's own PAW data, which differ from the ground state's."}, "notes": ["The gradients are for atoms at rest. Vzz is the tensor's principal value of largest size. A coupling is the size of eQVzz/h, for the isotope's tabulated quadrupole moment Q (Stone, IAEA, INDC(NDS)-0833, 2021). A site's number counts its element's sites in the structure's order.", "Spin–orbit coupling is left out, which can move the gradients at and beside Pt and Sn. In our tests it moved some heavy elements' by next to nothing, and Bi's in Bi₂Se₃ by over half."], "caution": "Some of these results are doubtful; see the notes after them.", "structure": {"cell": {"a": 7.692, "b": 4.417, "c": 12.481}, "sites": [["Ba", "2a", 0, 0, 0], ["Sr", "2b", 0.5, 0, 0.1162], ["Pt", "2a", 0, 0, 0.2706], ["Pt", "2b", 0.5, 0, 0.8447], ["Sn", "4c", 0.2024, 0, 0.7164], ["Sn", "4c", 0.3013, 0, 0.3964]], "relaxed_in": "r²SCAN", "starting_structure": "a calculated one from the Open Quantum Materials Database"}, "values": {"sites": {"Ba": {"Vzz_1e21_V_per_m2": -9.34, "asymmetry": 0.92, "isotope": "137Ba", "quadrupole_coupling_size_MHz": 53.3, "highest_NQR_line_MHz": 30.1}, "Sr": {"Vzz_1e21_V_per_m2": -4.28, "asymmetry": 0.97, "isotope": "87Sr", "quadrupole_coupling_size_MHz": 31.6, "highest_NQR_line_MHz": 4.84}, "Pt1": {"Vzz_1e21_V_per_m2": -8.95, "asymmetry": 0.74, "Vzz_axis": "along b"}, "Pt2": {"Vzz_1e21_V_per_m2": 7.61, "asymmetry": 1.0}, "Sn1": {"Vzz_1e21_V_per_m2": 7.76, "asymmetry": 0.59}, "Sn2": {"Vzz_1e21_V_per_m2": 10.8, "asymmetry": 0.28}}}, "ground_state": {"method": "r²SCAN", "program": "dft", "energy_above_hull_meV_per_atom": 20, "magnetic_order": "none"}, "notes_on_the_results": {"notes": ["By Löwdin's projections in the DFT code, Pt1's d orbitals hold 9.07 electrons, and dxy + dx²−y² − (dxz + dyz)/2 − dz² is +0.02, with z along the axis of Vzz; Pt2's d orbitals hold 9.08 electrons, and dxy + dx²−y² − (dxz + dyz)/2 − dz² is −0.12, with z along the axis of Vzz. These counts move charge from anions to cations, so they compare only between sites with like neighbours, and to about 0.03 electron. A positive imbalance makes Vzz more positive, but uneven p orbitals, which aren't counted, often outweigh it.", "The gradient at Pt1 and Pt2 is what is left of large parts that cancel.", "At Ba, Sr, Sn1 and Sn2, a coarser mesh of k-points may change the gradient by up to a quarter, or by 0.04 × 10²¹ V/m² where it is small.", "We haven't compared a gradient at Pt1 and Pt2 with measurement, so the known error doesn't cover it.", "Where the asymmetry is near 1, Vzz's sign and axis say little."]}, "run_times": {"this_property": ["r²SCAN single point with electric field gradients (8 atoms, 1,920 k-points): 4.1 min on 4 vCPUs (Intel Xeon).", "r²SCAN single point with electric field gradients on a coarser k-mesh as a check (8 atoms, 900 k-points): 2.7 min on 4 vCPUs (Intel Xeon).", "r²SCAN single point (8 atoms, 432 k-points): 61 s on 4 vCPUs (AMD EPYC).", "Together these used 31 vCPU-minutes."]}}